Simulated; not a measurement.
{"formula": "La2Ir4ZnSb3", "space_group": "P-4m2", "property": "Mössbauer parameters", "of": {"nucleus": "193Ir"}, "method": {"name": "r²SCAN", "program": "dft", "known_error": "These runs use's own PAW data, which differ from the ground state's."}, "notes": ["Spin–orbit coupling is left out, which can move the gradients at and beside Ir and Sb. In our tests it moved some heavy elements' by next to nothing, and Bi's in Bi₂Se₃ by over half."], "values": {"sites": {"Ir1": {"isomer_shift_mm_per_s": -1.25, "quadrupole_splitting_mm_per_s": -2.23, "Vzz_1e21_V_per_m2": -14.5, "asymmetry": 0, "Vzz_axis": "along c"}, "Ir2": {"isomer_shift_mm_per_s": -1.24, "quadrupole_splitting_mm_per_s": -1.87, "Vzz_1e21_V_per_m2": -12.1, "asymmetry": 0, "Vzz_axis": "along c"}, "Ir3": {"isomer_shift_mm_per_s": 0.16, "quadrupole_splitting_mm_per_s": 3.55, "Vzz_1e21_V_per_m2": 21.6, "asymmetry": 0.64, "Vzz_axis": "at right angles to c"}}, "mean_isomer_shift_mm_per_s": -0.54}, "structure": {"cell": {"a": 4.379, "c": 10.915}, "sites": [["La", "2g", 0, 0.5, 0.2599], ["Ir", "1a", 0, 0, 0], ["Ir", "1b", 0.5, 0.5, 0], ["Ir", "2g", 0, 0.5, 0.6293], ["Zn", "1c", 0.5, 0.5, 0.5], ["Sb", "1d", 0, 0, 0.5], ["Sb", "2g", 0, 0.5, 0.8639]], "relaxed_in": "r²SCAN", "starting_structure": "a calculated one from the Alexandria database"}, "ground_state": {"method": "r²SCAN", "program": "dft", "energy_above_hull_meV_per_atom": 13, "magnetic_order": "none"}, "notes_on_the_results": {"notes": ["The parameters are for atoms at rest. Velocities are for the γ ray of 73 keV. The splitting has the sign of eQVzz, for the ground level's tabulated quadrupole moment Q of +751 mb (Stone, IAEA, INDC(NDS)-0833, 2021). A site's number counts its element's sites in the structure's order.", "By Löwdin's projections in the DFT code, Ir1's d orbitals hold 8.20 electrons, and dxy + dx²−y² − (dxz + dyz)/2 − dz² is −0.18, with z along the axis of Vzz; Ir2's d orbitals hold 8.19 electrons, and dxy + dx²−y² − (dxz + dyz)/2 − dz² is −0.13, with z along the axis of Vzz; Ir3's d orbitals hold 8.35 electrons, and dxy + dx²−y² − (dxz + dyz)/2 − dz² is −0.07, with z along the axis of Vzz. These counts move charge from anions to cations, so they compare only between sites with like neighbours, and to about 0.03 electron. A positive imbalance makes Vzz more positive, but uneven p orbitals, which aren't counted, often outweigh it.", "The isomer shift is against Ir metal, from the density at the nucleus by a straight line that is fitted to the measured shifts of 7 sites. So few sites make the known error itself unsure, and five of them are complex ions, which we calculated in salts of our own choice."]}, "run_times": {"this_property": ["r²SCAN single point with electric field gradients (10 atoms, 1,960 k-points): 6.3 min on 4 vCPUs (Intel Xeon).", "r²SCAN single point with electric field gradients on a coarser k-mesh as a check (10 atoms, 968 k-points): 86 s on 4 vCPUs (Intel Xeon).", "r²SCAN single point (10 atoms, 432 k-points): 53 s on 4 vCPUs (AMD EPYC).", "Together these used 34 vCPU-minutes."]}}